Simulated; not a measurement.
{"subject": "Diffusion of Ti along the coincidence interface of Cu(111) with N-terminated wurtzite AlN(000-1)", "series": ["Solutes and the host's own atoms diffusing along the coincidence interface of Cu(111) with N-terminated wurtzite AlN(000-1), in which the moving element changes", "Diffusion of Ti along interfaces of Cu (fcc), in which the liner or cap changes"], "method": "Plane-wave PAW r²SCAN, at a cutoff of 510 eV, with no spin–orbit coupling, zero-point energy, tunnelling or entropy. The periodic cell has 160 sites and one defect, 9.1 Å from its images. Its size is fixed, as are the atoms at its second interface, 14.5 Å away through the Cu and 10.2 Å on the other side. The perfect crystal's cell has 108 sites, and meshes that are about as dense. A learned potential proposed the defect's forms and the hops between them, some of several atoms at once, from 4.5 Å into the Cu, where heights are negative, to 1.0 Å beyond the interface. The guest wasn't tried on the sites of the AlN or inside that, where it may lie lower. An optimiser of ours then relaxed on r²SCAN's forces the forms that might be lowest, and the forms and saddles of the lowest routes, aiming at 0.03 eV/Å, on 6 k-points and with a Gaussian smearing of 0.25 eV. It passed by those of the host's hops that the potential, corrected by the case's DFT results, put about 0.3 eV or more under their route's top. Hops in which atoms pass from site to site in a ring round the cell were left out. Each relaxed hop was traced from end to end, in steps that move no atom by more than about 1 Å, so a short one may have no points but its ends and its top. No frequencies were calculated. Each energy is a single point on 34 k-points, with a search for lower electronic states, extrapolated from a smearing of 0.15 eV. There the program solves a few k-points and interpolates to the rest, and the search's trials take a coarser mesh. The other methods are such single points on r²SCAN's deciding structures, on 34 k-points, scaled to their own volume of Cu: PBEsol (480 eV, lengths × 0.9964) and RPBE (480 eV, lengths × 1.0269). Lengths, charges and moments are r²SCAN's. A route is a chain of hops that carries Ti on without end, at least partly along the named direction, and its migration barrier is its highest point over that defect's lowest form. A guest and its vacancy or extra atom travel together, within about half the cell's width, so routes on which they part are left out. Each activation energy counts from the lowest state in its own cell, so where the interface binds the mover it can have a higher one than the crystal and still carry more. An activation energy adds the cost of forming that defect from the lowest state of Ti in the same cell, with the host's atoms taken from or given to the perfect crystal.", "known_errors": "In random cases without a gap, a second search, twice as hard and on another potential, changed the easiest direction's value by 0.03 eV on average (2% of the mean value), and by over 0.1 eV in 4 of 32, and the other direction's by 0.02 eV on average (1% of the mean value), and by over 0.1 eV in 3 of 32. In tests, mostly of metals' grain boundaries, a new search in a cell of about twice the area changed the easiest direction's value by 0.15 eV on average (8% of the mean value), and by over 0.1 eV in 7 of 12, and the other direction's by 0.13 eV on average (6% of the mean value), and by over 0.1 eV in 3 of 11. One ordered boundary or interface at 0 K isn't a real one, which is more disordered and has many routes.", "lab_check": "This sort missed its lab check, of activation energies along wires' interfaces. Differences between liners or caps were off by 0.39 eV, or 128% of their measured size. Real liners and caps are often amorphous, and ours are crystals.", "clean_interface": {"method": "r²SCAN", "surface_cells_of_wire_and_partner": [13, 9], "angle_between_their_shortest_lattice_vectors_deg": 13.9, "wire_strain_percent": 0, "partner_principal_strains_percent": [-2.2, -2.2], "wire_thickness_A": 14.5, "partner_thickness_A": 10.3, "wire_atoms_in_a_full_layer": 13, "wire_atoms_added_at_the_interface": -3, "wires_outer_layers": [{"atoms": 10, "spacing_from_the_partners_first_layer_A": 1.85}], "pairs_across_the_interface": {"Cu-Al": {"shortest_A": 2.76, "within_3.04_A": {"pairs_per_nm2": 25.0, "mean_A": 2.9}}, "Cu-N": {"shortest_A": 1.92, "within_2.44_A": {"pairs_per_nm2": 16.7, "mean_A": 2.06}}}, "work_of_parting_one_layer_within_the_wire_J_m2": 3.4, "found_by": "learned potentials' searches over translations and the number of the wire's atoms, with the lowest forms relaxed in r²SCAN. The orientation and termination were chosen, and the interface was kept sharp."}, "doubts": ["Some of these results are doubtful; see the notes after them."], "in_the_perfect_crystal": [{"defect": "Ti on a site", "searched": {"PET-MAD": {"starts": 5, "forms": 1}, "r²SCAN": {"forms": 1}}, "forms": [{"form": "A", "Ti": {"neighbours_A": {"Cu": [2.57, 2.57, 2.57, 2.57, 2.57, 2.57, 2.57, 2.57, 2.57, 2.57, 2.57, 2.58]}, "next_atom_beyond_those_A": 3.57, "Voronoi_volume_A3": 12.0, "from_the_nearest_Cu_site_A": 0.0, "Bader_charge_e": 1.39, "moment_muB": -0.0}, "over_the_lowest_form_eV": {"r²SCAN": 0.0}}], "lowest_form_over_the_lowest_state_of_Ti_here_eV": {"r²SCAN": 0.0, "PBEsol": 0.0, "RPBE": 0.0}}, {"defect": "Ti in place of Cu, with one Cu vacancy", "searched": {"PET-MAD": {"starts": 20, "forms": 7, "paths": 17}, "r²SCAN": {"forms": 7, "paths": 2, "further_tops_looked_at": 5}}, "forms": [{"form": "A", "Ti": {"neighbours_A": {"Cu": [2.57, 2.57, 2.57, 2.57, 2.57, 2.57, 2.57, 2.57, 2.58, 2.58, 2.58, 2.58]}, "next_atom_beyond_those_A": 3.56, "Voronoi_volume_A3": 12.1, "from_the_nearest_Cu_site_A": 0.0, "Bader_charge_e": 1.39, "moment_muB": 0.0}, "emptiest_Cu_site_before_it_was_emptied": {"neighbours_A": {"Cu": [2.53, 2.53, 2.53, 2.53, 2.53, 2.53, 2.53, 2.53, 2.53, 2.53, 2.53, 2.53]}, "next_atom_beyond_those_A": 3.58, "Voronoi_volume_A3": 11.4}, "nearest_atom_to_that_site_now_A": 2.48, "Ti_to_that_A": 6.69, "over_the_lowest_form_eV": {"r²SCAN": 0.0}}, {"form": "B", "Ti": {"neighbours_A": {"Cu": [2.53, 2.53, 2.53, 2.53, 2.56, 2.56, 2.63, 2.63, 2.63, 2.63, 2.67]}, "next_atom_beyond_those_A": 3.39, "Voronoi_volume_A3": 13.3, "from_the_nearest_Cu_site_A": 0.17, "Bader_charge_e": 1.39, "moment_muB": -0.0}, "emptiest_Cu_site_before_it_was_emptied": {"neighbours_A": {"Cu": [2.53, 2.53, 2.53, 2.53, 2.53, 2.53, 2.53, 2.53, 2.53, 2.53, 2.53, 2.53]}, "next_atom_beyond_those_A": 3.58, "Voronoi_volume_A3": 11.4}, "nearest_atom_to_that_site_now_A": 2.36, "Ti_to_that_A": 2.36, "over_the_lowest_form_eV": {"r²SCAN": 0.01}}, {"form": "C", "Ti": {"neighbours_A": {"Cu": [2.57, 2.57, 2.57, 2.57, 2.57, 2.57, 2.57, 2.57, 2.57, 2.57, 2.58, 2.58]}, "next_atom_beyond_those_A": 3.56, "Voronoi_volume_A3": 12.0, "from_the_nearest_Cu_site_A": 0.0, "Bader_charge_e": 1.39, "moment_muB": 0.0}, "emptiest_Cu_site_before_it_was_emptied": {"neighbours_A": {"Cu": [2.53, 2.53, 2.53, 2.53, 2.53, 2.53, 2.53, 2.53, 2.53, 2.53, 2.53, 2.53]}, "next_atom_beyond_those_A": 3.58, "Voronoi_volume_A3": 11.4}, "nearest_atom_to_that_site_now_A": 2.49, "Ti_to_that_A": 5.65, "over_the_lowest_form_eV": {"r²SCAN": 0.05}}, {"form": "D", "Ti": {"neighbours_A": {"Cu": [2.56, 2.56, 2.57, 2.57, 2.57, 2.57, 2.57, 2.57, 2.57, 2.57, 2.57, 2.57]}, "next_atom_beyond_those_A": 3.56, "Voronoi_volume_A3": 12.0, "from_the_nearest_Cu_site_A": 0.01, "Bader_charge_e": 1.39, "moment_muB": -0.0}, "emptiest_Cu_site_before_it_was_emptied": {"neighbours_A": {"Cu": [2.53, 2.53, 2.53, 2.53, 2.53, 2.53, 2.53, 2.53, 2.53, 2.53, 2.53, 2.53]}, "next_atom_beyond_those_A": 3.58, "Voronoi_volume_A3": 11.4}, "nearest_atom_to_that_site_now_A": 2.49, "Ti_to_that_A": 3.58, "over_the_lowest_form_eV": {"r²SCAN": 0.07}}], "lowest_form_over_the_lowest_state_of_Ti_here_eV": {"r²SCAN": 1.13, "PBEsol": 1.23, "RPBE": 0.98}, "main_hops": [{"hop": 1, "between_forms": ["B", "B"], "atoms_that_move_A": [["Ti", 2.19]], "Ti_at_the_top": {"neighbours_A": {"Cu": [2.41, 2.41, 2.41, 2.41, 2.75, 2.75, 2.75, 2.76]}, "next_atom_beyond_those_A": 3.28, "Voronoi_volume_A3": 14.9, "Bader_charge_e": 1.4, "moment_muB": 0.33}, "top_over_its_two_ends_eV": {"r²SCAN": [0.57, 0.57]}, "top_over_the_lowest_form_eV": {"r²SCAN": 0.57}}, {"hop": 2, "between_forms": ["D", "B"], "atoms_that_move_A": [["Cu", 2.42]], "Cu_at_the_top": {"neighbours_A": {"Cu": [2.33, 2.33, 2.35, 2.35, 2.67, 2.74, 2.76], "Ti": [2.69]}, "next_atom_beyond_those_A": 3.25, "Voronoi_volume_A3": 14.4, "Bader_charge_e": -0.02, "moment_muB": -0.0}, "top_over_its_two_ends_eV": {"r²SCAN": [0.67, 0.73]}, "top_over_the_lowest_form_eV": {"r²SCAN": 0.73}}], "lowest_route_in_any_direction": {"hops_in_a_repeat": 5, "repeat_A": 2.53, "highest_hop": 2, "migration_barrier_eV": {"r²SCAN": 0.73, "PBEsol": 0.74, "RPBE": 0.63}}}, {"defect": "Ti as an interstitial, or on a site beside an interstitial Cu atom", "not_calculated": "The learned potential put this defect's forms, and any routes that it found, over 1 eV above another's."}], "at_the_interface": [{"defect": "Ti on a site", "searched": {"PET-MAD": {"starts": 25, "forms": 9}, "r²SCAN": {"forms": 1}}, "forms": [{"form": "A", "Ti": {"height_A": -0.44, "neighbours_A": {"N": [2.08, 2.08, 2.08]}, "next_atom_beyond_those_A": 2.56, "Voronoi_volume_A3": 12.6, "from_the_nearest_Cu_site_A": 0.36, "moment_muB": -0.0}, "over_the_lowest_form_eV": {"r²SCAN": 0.0}}], "lowest_form_over_the_lowest_state_of_Ti_here_eV": {"r²SCAN": 0.0, "PBEsol": 0.0, "RPBE": 0.0}}, {"defect": "Ti in place of Cu, with one Cu vacancy", "searched": {"PET-MAD": {"starts": 192, "forms": 159, "paths": 151}, "r²SCAN": {"forms": 12, "paths": 6}}, "forms": [{"form": "A", "Ti": {"height_A": -0.38, "neighbours_A": {"N": [1.94, 2.08, 2.09]}, "next_atom_beyond_those_A": 2.6, "Voronoi_volume_A3": 13.4, "from_the_nearest_Cu_site_A": 0.43, "moment_muB": 0.0}, "emptiest_Cu_site_before_it_was_emptied": {"height_A": -0.92, "neighbours_A": {"N": [1.98]}, "next_atom_beyond_those_A": 2.42, "Voronoi_volume_A3": 12.8}, "nearest_atom_to_that_site_now_A": 2.0, "Ti_to_that_A": 2.38, "over_the_lowest_form_eV": {"r²SCAN": 0.0}}, {"form": "B", "Ti": {"height_A": -0.38, "neighbours_A": {"N": [1.94, 2.09, 2.12]}, "next_atom_beyond_those_A": 2.55, "Voronoi_volume_A3": 13.3, "from_the_nearest_Cu_site_A": 0.94, "moment_muB": 0.0}, "emptiest_Cu_site_before_it_was_emptied": {"height_A": -0.8, "neighbours_A": {"N": [2.41, 2.41, 2.41], "Cu": [2.44, 2.44, 2.44, 2.55, 2.55, 2.55], "Al": [2.88, 2.88, 2.88]}, "next_atom_beyond_those_A": 3.63, "Voronoi_volume_A3": 13.0}, "nearest_atom_to_that_site_now_A": 2.14, "Ti_to_that_A": 2.93, "over_the_lowest_form_eV": {"r²SCAN": 0.09}}, {"form": "C", "Ti": {"height_A": -0.39, "neighbours_A": {"N": [1.94, 2.05, 2.18]}, "next_atom_beyond_those_A": 2.55, "Voronoi_volume_A3": 13.2, "from_the_nearest_Cu_site_A": 1.64, "moment_muB": 0.0}, "emptiest_Cu_site_before_it_was_emptied": {"height_A": -0.92, "neighbours_A": {"N": [1.98]}, "next_atom_beyond_those_A": 2.42, "Voronoi_volume_A3": 12.8}, "nearest_atom_to_that_site_now_A": 1.77, "Ti_to_that_A": 2.33, "over_the_lowest_form_eV": {"r²SCAN": 0.32}}, {"form": "D", "Ti": {"height_A": -0.37, "neighbours_A": {"N": [1.94, 2.04, 2.13]}, "next_atom_beyond_those_A": 2.56, "Voronoi_volume_A3": 13.4, "from_the_nearest_Cu_site_A": 1.14, "moment_muB": 0.0}, "emptiest_Cu_site_before_it_was_emptied": {"height_A": -0.96, "neighbours_A": {"N": [1.92]}, "next_atom_beyond_those_A": 2.39, "Voronoi_volume_A3": 14.1}, "nearest_atom_to_that_site_now_A": 1.84, "Ti_to_that_A": 1.96, "over_the_lowest_form_eV": {"r²SCAN": 0.39}}, {"form": "E", "Ti": {"height_A": -0.37, "neighbours_A": {"N": [1.93, 2.07, 2.1]}, "next_atom_beyond_those_A": 2.59, "Voronoi_volume_A3": 13.4, "from_the_nearest_Cu_site_A": 1.64, "moment_muB": 0.0}, "emptiest_Cu_site_before_it_was_emptied": {"height_A": -0.94, "neighbours_A": {"N": [1.93]}, "next_atom_beyond_those_A": 2.43, "Voronoi_volume_A3": 13.0}, "nearest_atom_to_that_site_now_A": 1.64, "Ti_to_that_A": 1.64, "host_atoms_well_off_their_sites": 3, "over_the_lowest_form_eV": {"r²SCAN": 0.51}}, {"form": "F", "Ti": {"height_A": -0.37, "neighbours_A": {"N": [1.98, 1.98, 2.15]}, "next_atom_beyond_those_A": 2.61, "Voronoi_volume_A3": 13.9, "from_the_nearest_Cu_site_A": 1.73, "moment_muB": 0.0}, "emptiest_Cu_site_before_it_was_emptied": {"height_A": -0.96, "neighbours_A": {"N": [1.92]}, "next_atom_beyond_those_A": 2.39, "Voronoi_volume_A3": 14.1}, "nearest_atom_to_that_site_now_A": 1.76, "Ti_to_that_A": 1.76, "over_the_lowest_form_eV": {"r²SCAN": 0.71}}], "lowest_form_over_the_lowest_state_of_Ti_here_eV": {"r²SCAN": 0.17, "PBEsol": 0.27, "RPBE": 0.06}, "main_hops": [{"hop": 1, "between_forms": ["C", "D"], "atoms_that_move_A": [["Ti", 2.58], ["Cu", 1.75], ["Cu", 1.6]], "Ti_at_the_top": {"height_A": -0.81, "neighbours_A": {"N": [1.89]}, "next_atom_beyond_those_A": 2.46, "Voronoi_volume_A3": 14.4, "Bader_charge_e": 1.59, "moment_muB": 0.58}, "top_over_its_two_ends_eV": {"r²SCAN": [0.95, 0.89]}, "top_over_the_lowest_form_eV": {"r²SCAN": 1.28}}, {"hop": 2, "between_forms": ["E", "F"], "atoms_that_move_A": [["Cu", 2.81], ["Cu", 2.65], ["Cu", 1.48], ["Cu", 0.89]], "Cu_at_the_top": {"height_A": -1.0, "neighbours_A": {"N": [2.0], "Cu": [2.3, 2.43, 2.47, 2.6], "Ti": [2.47]}, "next_atom_beyond_those_A": 2.84, "Voronoi_volume_A3": 14.1, "moment_muB": 0.0}, "top": "A saddle that converged only to 0.22 eV/Å.", "top_over_its_two_ends_eV": {"r²SCAN": [1.27, 1.08]}, "top_over_the_lowest_form_eV": {"r²SCAN": 1.78}}], "lowest_route_along_[-101]": {"hops_in_a_repeat": 14, "repeat_A": {"[-101]": 8.85, "[1-21]": 2.19}, "highest_hop": 2, "migration_barrier_eV": {"r²SCAN": 1.78, "PBEsol": 1.76, "RPBE": 1.73}}, "lowest_route_along_[1-21]": {"hops_in_a_repeat": 14, "repeat_A": {"[-101]": 8.85, "[1-21]": 2.19}, "highest_hop": 2, "migration_barrier_eV": {"r²SCAN": 1.78, "PBEsol": 1.76, "RPBE": 1.73}}}, {"defect": "Ti as an interstitial, or on a site beside an interstitial Cu atom", "searched": {"PET-MAD": {"starts": 202, "forms": 94, "paths": 555}, "r²SCAN": {"forms": 12, "paths": 9, "further_tops_looked_at": 19}}, "forms": [{"form": "A", "Ti": {"height_A": -0.58, "neighbours_A": {"N": [2.16, 2.17, 2.17]}, "next_atom_beyond_those_A": 2.67, "Voronoi_volume_A3": 14.1, "from_the_nearest_Cu_site_A": 0.22, "moment_muB": 0.63}, "Cu_atom_farthest_off_a_site": {"height_A": -0.96, "neighbours_A": {"Cu": [2.39, 2.39, 2.4, 2.49, 2.5, 2.5, 2.73, 2.73, 2.73], "N": [2.58, 2.58, 2.59], "Al": [3.01, 3.01, 3.01]}, "next_atom_beyond_those_A": 3.58, "Voronoi_volume_A3": 11.6, "from_the_nearest_Cu_site_A": 1.57}, "Ti_to_that_A": 5.27, "host_atoms_well_off_their_sites": 7, "over_the_lowest_form_eV": {"r²SCAN": 0.0}}, {"form": "B", "Ti": {"height_A": -0.5, "neighbours_A": {"N": [2.0, 2.19, 2.28]}, "next_atom_beyond_those_A": 2.57, "Voronoi_volume_A3": 12.3, "from_the_nearest_Cu_site_A": 1.47, "moment_muB": 0.0}, "host_atoms_well_off_their_sites": 6, "over_the_lowest_form_eV": {"r²SCAN": 0.64}}, {"form": "C", "Ti": {"height_A": -0.9, "neighbours_A": {"N": [1.89]}, "next_atom_beyond_those_A": 2.56, "Voronoi_volume_A3": 12.4, "from_the_nearest_Cu_site_A": 0.17, "Bader_charge_e": 1.55, "moment_muB": 0.0}, "Cu_atom_farthest_off_a_site": {"height_A": -0.91, "neighbours_A": {"N": [2.33, 2.39], "Cu": [2.34, 2.41, 2.47, 2.47, 2.52, 2.53, 2.53, 2.71], "Al": [2.68]}, "next_atom_beyond_those_A": 3.06, "Voronoi_volume_A3": 11.7, "from_the_nearest_Cu_site_A": 1.63}, "Ti_to_that_A": 4.29, "host_atoms_well_off_their_sites": 2, "over_the_lowest_form_eV": {"r²SCAN": 0.72}}], "lowest_form_over_the_lowest_state_of_Ti_here_eV": {"r²SCAN": 0.32, "PBEsol": 0.21, "RPBE": 0.51}, "main_hops": [{"hop": 1, "between_forms": ["one that isn't listed", "C"], "atoms_that_move_A": [["Ti", 1.65], ["Cu", 1.45]], "Ti_at_the_top": {"height_A": -0.72, "neighbours_A": {"N": [1.92]}, "next_atom_beyond_those_A": 2.52, "Voronoi_volume_A3": 13.2, "moment_muB": 0.51}, "top_over_the_lowest_form_eV": {"r²SCAN": 1.16}}, {"hop": 2, "between_forms": ["one that isn't listed", "one that isn't listed"], "atoms_that_move_A": [["Ti", 2.52], ["Cu", 1.14]], "Ti_at_the_top": {"height_A": -0.94, "neighbours_A": {"N": [1.89]}, "next_atom_beyond_those_A": 2.38, "Voronoi_volume_A3": 13.4, "Bader_charge_e": 1.54, "moment_muB": 0.21}, "top_over_the_lowest_form_eV": {"r²SCAN": 1.19}}, {"hop": 3, "between_forms": ["B", "C"], "atoms_that_move_A": [["Cu", 1.58], ["Ti", 1.52], ["Cu", 1.48], ["Cu", 1.25], ["Cu", 1.24], ["Cu", 1.12], ["Cu", 1.1]], "Ti_at_the_top": {"height_A": -0.67, "neighbours_A": {"N": [1.91]}, "next_atom_beyond_those_A": 2.51, "Voronoi_volume_A3": 12.9, "moment_muB": 0.42}, "top_over_its_two_ends_eV": {"r²SCAN": [0.62, 0.53]}, "top_over_the_lowest_form_eV": {"r²SCAN": 1.25}}], "lowest_route_along_[-101]": {"highest_hop": 3, "migration_barrier_eV": {"r²SCAN": 1.25, "PBEsol": 1.33, "RPBE": 0.98}}, "lowest_route_along_[1-21]": {"highest_hop": 3, "migration_barrier_eV": {"r²SCAN": 1.25, "PBEsol": 1.33, "RPBE": 0.98}}}], "result": {"in the perfect crystal": {"carried_in_r²SCAN_by": "Ti in place of Cu, with one Cu vacancy", "activation_energy_eV": {"r²SCAN": 1.87, "PBEsol": 1.98, "RPBE": 1.62}}, "along [-101]": {"carried_in_r²SCAN_by": "Ti as an interstitial, or on a site beside an interstitial Cu atom", "activation_energy_eV": {"r²SCAN": 1.58, "PBEsol": 1.55, "RPBE": 1.49}}, "along [1-21]": {"carried_in_r²SCAN_by": "Ti as an interstitial, or on a site beside an interstitial Cu atom", "activation_energy_eV": {"r²SCAN": 1.58, "PBEsol": 1.55, "RPBE": 1.49}}, "easiest_top_over_the_lowest_state_in_the_perfect_crystal_eV": {"r²SCAN": -0.55, "PBEsol": -0.61, "RPBE": -0.3}, "easiest_direction_less_the_perfect_crystal_eV": {"r²SCAN": -0.29, "PBEsol": -0.43, "RPBE": -0.13}, "with_the_segregation_energy_counted": {"about": "That difference plus the segregation energy is the change in the activation energy of the flux of Ti, while it's dilute and in equilibrium with the perfect crystal. A strongly bound one soon fills its sites, and then gains less.", "easiest_direction_less_the_perfect_crystal_eV": {"r²SCAN": -2.42, "PBEsol": -2.59, "RPBE": -1.92}, "agreement": "The methods agree on the sign. In r²SCAN, PBEsol and RPBE that flux has a lower activation energy along the interface. They span 0.67 eV, or 26% of the largest."}, "log10_rates": {"about": "The common logarithm of (kT/h) exp(−E/kT), per second, with that activation energy as E. The prefactor is assumed, and entropies and correlation are left out, so it may be off by a few powers of ten.", "at_100_C": {"easiest direction": {"r²SCAN": -8.4, "PBEsol": -8.0, "RPBE": -7.2, "spread": 1.2}, "perfect crystal": {"r²SCAN": -12.4, "PBEsol": -13.9, "RPBE": -9.0, "spread": 4.9}}, "at_400_C": {"easiest direction": {"r²SCAN": 1.3, "PBEsol": 1.5, "RPBE": 2.0, "spread": 0.7}, "perfect crystal": {"r²SCAN": -0.9, "PBEsol": -1.7, "RPBE": 1.0, "spread": 2.7}}}}, "structures": {"of": "Ti as an interstitial, or on a site beside an interstitial Cu atom, at the interface, relaxed in r²SCAN", "cell_A": [[8.849, 2.1896, 0.0], [-6.3207, 6.5687, 0.0], [0.0, 0.0, 24.7168]], "interface_at_z_A": 12.36, "symbols": "N N N N N N N N N Al Al Al Al Al Al Al Al Al Cu Cu Cu Cu Cu Cu Cu Cu Cu Cu Cu Cu Cu N N N N N N N N N Al Al Al Al Al Al Al Al Al N N N N N N N N N Al Al Al Al Al Al Al Al Al N N N N N N N N N Al Al Al Al Al Al Al Al Al Cu Cu Cu Cu Cu Cu Cu Cu Cu Cu Cu Cu Cu Cu Cu Cu Cu Cu Cu Cu Cu Cu Cu Cu Cu Cu Cu Cu Cu Cu Cu Cu Cu Cu Cu Cu Cu Cu Cu Cu Cu Cu Cu Cu Cu Cu Cu Cu Cu Cu Cu Cu Cu Cu Cu Cu Cu Cu Cu Cu Cu Cu Cu Cu Cu Cu Cu Cu Cu Cu Cu Cu Cu Cu Cu Ti", "lowest_form_A": [[-2.94, 5.58, 20.79], [-0.85, 3.39, 20.79], [-0.0, 6.32, 20.79], [1.27, 1.2, 20.8], [2.1, 4.13, 20.8], [2.95, 7.04, 20.79], [4.22, 1.95, 20.8], [5.05, 4.87, 20.79], [7.16, 2.67, 20.79], [-3.35, 7.28, 21.42], [-1.26, 5.09, 21.43], [-0.41, 8.02, 21.44], [0.83, 2.9, 21.42], [1.68, 5.84, 21.44], [2.53, 8.74, 21.44], [3.79, 3.66, 21.42], [-4.21, 4.38, 21.43], [6.73, 4.37, 21.43], [5.06, 5.32, 23.73], [-5.07, 5.36, 23.77], [-0.0, 0.98, 23.82], [-1.25, 3.17, 23.73], [-2.55, 5.35, 23.73], [2.51, 0.97, 23.88], [1.28, 3.16, 23.88], [0.02, 5.35, 23.77], [-1.28, 7.52, 23.82], [3.79, 3.14, 23.88], [2.55, 5.34, 23.82], [1.26, 7.53, 23.75], [6.32, 3.14, 23.77], [-3.35, 7.28, 13.29], [-1.27, 5.09, 13.35], [-0.34, 8.02, 13.15], [0.83, 2.89, 13.29], [1.64, 5.9, 13.15], [8.81, 2.1, 13.15], [3.78, 3.66, 13.29], [-4.2, 4.37, 13.35], [6.74, 4.38, 13.35], [-2.95, 5.58, 13.9], [-0.85, 3.4, 13.9], [-0.05, 6.3, 13.89], [1.26, 1.18, 13.84], [2.08, 4.14, 13.84], [2.99, 7.01, 13.89], [4.23, 1.95, 13.84], [5.06, 4.86, 13.9], [7.17, 2.72, 13.89], [-2.95, 5.59, 15.8], [-0.84, 3.39, 15.8], [0.0, 6.33, 15.77], [1.26, 1.19, 15.74], [2.09, 4.14, 15.74], [2.94, 7.04, 15.77], [4.23, 1.94, 15.74], [5.05, 4.85, 15.8], [7.17, 2.66, 15.77], [-3.37, 7.29, 16.37], [-1.26, 5.1, 16.39], [-0.42, 8.02, 16.4], [0.84, 2.9, 16.37], [1.68, 5.83, 16.4], [2.53, 8.74, 16.4], [3.78, 3.64, 16.37], [4.64, 6.56, 16.39], [6.74, 4.37, 16.39], [-3.37, 7.3, 18.27], [-1.26, 5.1, 18.28], [-0.42, 8.02, 18.28], [0.85, 2.9, 18.27], [1.68, 5.83, 18.28], [2.53, 8.75, 18.28], [3.78, 3.64, 18.27], [4.63, 6.56, 18.28], [6.74, 4.36, 18.28], [-2.95, 5.59, 18.89], [-0.84, 3.39, 18.89], [-0.0, 6.32, 18.9], [1.27, 1.2, 18.9], [2.1, 4.12, 18.9], [2.95, 7.04, 18.9], [4.21, 1.94, 18.9], [5.05, 4.86, 18.89], [7.16, 2.67, 18.9], [6.33, 4.61, 1.12], [-3.8, 4.61, 1.12], [-5.07, 6.79, 1.18], [-0.01, 2.43, 1.17], [-1.27, 4.62, 1.12], [-2.53, 6.79, 1.17], [2.53, 2.42, 1.21], [1.26, 4.63, 1.18], [0.01, 6.8, 1.16], [5.07, 2.41, 1.18], [3.8, 4.62, 1.17], [2.52, 6.8, 1.16], [7.58, 2.41, 1.16], [-1.27, 1.69, 3.2], [-2.53, 3.88, 3.18], [-3.79, 6.06, 3.21], [1.26, 1.68, 3.22], [-0.01, 3.88, 3.21], [-1.26, 6.06, 3.2], [3.8, 1.69, 3.22], [2.52, 3.89, 3.22], [1.26, 6.07, 3.22], [6.32, 1.69, 3.22], [5.06, 3.88, 3.21], [3.79, 6.08, 3.2], [2.52, 8.26, 3.22], [-2.53, 5.33, 5.27], [2.53, 0.96, 5.26], [1.26, 3.14, 5.26], [-0.01, 5.33, 5.27], [-1.27, 7.52, 5.27], [3.78, 3.15, 5.26], [2.53, 5.34, 5.27], [1.26, 7.53, 5.27], [6.31, 3.15, 5.27], [5.06, 5.34, 5.27], [-5.06, 5.34, 5.27], [-0.01, 0.96, 5.27], [-1.27, 3.15, 5.27], [-1.28, 4.62, 7.34], [-2.55, 6.79, 7.33], [2.52, 2.41, 7.32], [1.26, 4.6, 7.3], [-0.02, 6.79, 7.31], [5.05, 2.42, 7.3], [3.79, 4.59, 7.33], [2.53, 6.78, 7.31], [7.58, 2.43, 7.31], [6.33, 4.61, 7.34], [-3.8, 4.59, 7.34], [-5.06, 6.79, 7.3], [0.0, 2.43, 7.33], [-0.02, 3.94, 9.4], [-1.3, 6.13, 9.44], [3.8, 1.7, 9.38], [2.5, 3.87, 9.38], [1.22, 6.1, 9.34], [6.37, 1.69, 9.34], [5.12, 3.85, 9.4], [3.74, 6.0, 9.44], [2.5, 8.2, 9.34], [-1.19, 1.66, 9.44], [-2.53, 3.87, 9.45], [-3.85, 6.01, 9.4], [1.27, 1.66, 9.38], [0.14, 2.64, 11.42], [-1.29, 4.78, 11.42], [-1.08, 8.75, 11.35], [3.91, 4.37, 11.42], [1.37, 4.89, 11.35], [-2.8, 6.81, 11.41], [-3.94, 4.5, 11.42], [0.96, 0.18, 11.35], [6.48, 4.54, 11.42], [2.52, 2.42, 11.4], [-1.27, -1.23, 11.78]], "top_of_the_easiest_route_A": [[-2.94, 5.58, 20.79], [-0.85, 3.39, 20.79], [-0.0, 6.32, 20.79], [1.27, 1.2, 20.8], [2.1, 4.13, 20.8], [2.95, 7.04, 20.79], [4.22, 1.95, 20.8], [5.05, 4.87, 20.79], [7.16, 2.67, 20.79], [-3.35, 7.28, 21.42], [-1.26, 5.09, 21.43], [-0.41, 8.02, 21.44], [0.83, 2.9, 21.42], [1.68, 5.84, 21.44], [2.53, 8.74, 21.44], [3.79, 3.66, 21.42], [-4.21, 4.38, 21.43], [6.73, 4.37, 21.43], [5.06, 5.32, 23.73], [-5.07, 5.36, 23.77], [-0.0, 0.98, 23.82], [-1.25, 3.17, 23.73], [-2.55, 5.35, 23.73], [2.51, 0.97, 23.88], [1.28, 3.16, 23.88], [0.02, 5.35, 23.77], [-1.28, 7.52, 23.82], [3.79, 3.14, 23.88], [2.55, 5.34, 23.82], [1.26, 7.53, 23.75], [6.32, 3.14, 23.77], [-3.38, 7.37, 13.25], [-1.19, 5.14, 13.32], [-0.41, 8.07, 13.24], [0.93, 2.94, 13.33], [1.72, 5.9, 13.26], [8.86, 2.24, 13.32], [3.78, 3.67, 13.28], [-4.16, 4.42, 13.28], [6.79, 4.41, 13.26], [-2.9, 5.63, 13.82], [-0.8, 3.43, 13.88], [0.04, 6.37, 13.88], [1.28, 1.19, 13.97], [2.15, 4.24, 13.95], [3.0, 7.1, 13.82], [4.24, 1.99, 13.87], [5.09, 4.9, 13.83], [7.19, 2.71, 13.88], [-2.92, 5.63, 15.75], [-0.81, 3.42, 15.78], [0.03, 6.36, 15.78], [1.29, 1.24, 15.83], [2.13, 4.17, 15.82], [2.98, 7.08, 15.76], [4.23, 1.97, 15.77], [5.08, 4.88, 15.75], [7.18, 2.7, 15.78], [-3.34, 7.31, 16.4], [-1.24, 5.13, 16.36], [-0.41, 8.05, 16.39], [0.86, 2.94, 16.41], [1.71, 5.88, 16.4], [2.54, 8.77, 16.39], [3.82, 3.67, 16.39], [4.66, 6.59, 16.35], [6.76, 4.4, 16.38], [-3.35, 7.3, 18.29], [-1.25, 5.12, 18.27], [-0.41, 8.04, 18.28], [0.86, 2.93, 18.3], [1.7, 5.85, 18.29], [2.54, 8.76, 18.29], [3.8, 3.66, 18.29], [4.65, 6.58, 18.26], [6.75, 4.39, 18.27], [-2.93, 5.6, 18.89], [-0.84, 3.41, 18.89], [0.01, 6.33, 18.89], [1.27, 1.22, 18.9], [2.12, 4.15, 18.9], [2.97, 7.06, 18.9], [4.23, 1.96, 18.9], [5.07, 4.88, 18.89], [7.17, 2.68, 18.89], [6.3, 4.58, 1.11], [-3.82, 4.57, 1.12], [-5.1, 6.76, 1.18], [-0.03, 2.4, 1.16], [-1.29, 4.58, 1.11], [-2.55, 6.76, 1.16], [2.5, 2.39, 1.21], [1.24, 4.6, 1.18], [-0.02, 6.77, 1.16], [5.05, 2.38, 1.18], [3.77, 4.58, 1.16], [2.5, 6.78, 1.16], [7.56, 2.38, 1.15], [-1.32, 1.63, 3.2], [-2.57, 3.82, 3.17], [-3.84, 6.0, 3.21], [1.21, 1.62, 3.22], [-0.05, 3.82, 3.2], [-1.31, 6.0, 3.2], [3.75, 1.62, 3.21], [2.48, 3.82, 3.22], [1.22, 6.01, 3.22], [6.28, 1.62, 3.21], [5.01, 3.82, 3.2], [3.74, 6.01, 3.2], [2.48, 8.2, 3.22], [-2.59, 5.24, 5.26], [2.45, 0.87, 5.27], [1.19, 3.06, 5.28], [-0.07, 5.24, 5.27], [-1.34, 7.42, 5.25], [3.71, 3.04, 5.26], [2.46, 5.25, 5.26], [1.19, 7.44, 5.28], [6.24, 3.05, 5.25], [4.99, 5.24, 5.24], [-5.13, 5.24, 5.26], [-0.08, 0.88, 5.27], [-1.33, 3.06, 5.26], [-1.34, 4.49, 7.35], [-2.65, 6.68, 7.31], [2.43, 2.3, 7.36], [1.16, 4.48, 7.33], [-0.12, 6.68, 7.3], [4.95, 2.28, 7.29], [3.71, 4.47, 7.28], [2.42, 6.65, 7.33], [7.49, 2.3, 7.32], [6.27, 4.49, 7.28], [-3.89, 4.45, 7.29], [-5.18, 6.66, 7.3], [-0.07, 2.31, 7.36], [-0.08, 3.67, 9.55], [-1.48, 5.98, 9.39], [3.65, 1.61, 9.46], [2.41, 3.77, 9.39], [1.02, 5.91, 9.36], [6.19, 1.54, 9.35], [5.04, 3.74, 9.26], [3.65, 5.85, 9.4], [2.39, 8.02, 9.39], [-1.3, 1.51, 9.4], [-2.62, 3.74, 9.37], [-3.97, 5.82, 9.29], [1.18, 1.47, 9.44], [2.05, 5.25, 11.39], [-0.62, 5.13, 11.43], [-0.05, 9.52, 11.36], [4.04, 3.93, 11.34], [1.04, 7.35, 11.42], [-1.38, 7.54, 11.43], [-4.0, 4.32, 11.36], [0.05, 0.56, 11.42], [7.18, 5.09, 11.41], [2.62, 0.27, 11.36], [1.87, 2.64, 11.68]]}, "notes_on_the_results": {"doubts": ["For Ti in place of Cu, with one Cu vacancy, at the interface: its highest hop along [-101] moves 4 atoms at once, by 7.8 Å in all, in a cell only 9.1 Å wide, so its barrier may depend on that width.", "For Ti in place of Cu, with one Cu vacancy, at the interface: its highest hop along [1-21] moves 4 atoms at once, by 7.8 Å in all, in a cell only 9.1 Å wide, so its barrier may depend on that width.", "For Ti as an interstitial, or on a site beside an interstitial Cu atom, at the interface: its highest hop along [-101] moves 7 atoms at once, by 9.3 Å in all, in a cell only 9.1 Å wide, so its barrier may depend on that width.", "For Ti as an interstitial, or on a site beside an interstitial Cu atom, at the interface: its highest hop along [1-21] moves 7 atoms at once, by 9.3 Å in all, in a cell only 9.1 Å wide, so its barrier may depend on that width."]}, "run_times": ["search for forms and paths on the learned potential PET-MAD, 21 runs (107 to 161 atoms): 2 to 3,021 s each on 8 vCPUs (AMD EPYC, Intel Xeon).", "search for forms and paths on the learned potential PET-MAD, 2 runs (159 to 161 atoms): 4,606 to 7,830 s each on 16 vCPUs (AMD EPYC).", "force constants on the learned potential PET-MAD, from which DFT's optimiser starts, 25 runs (159 to 161 atoms): 45 to 205 s each on 8 vCPUs (AMD EPYC, Intel Xeon).", "r²SCAN relaxations of forms, paths and saddles in the DFT code, 31 runs (159 to 161 atoms): 24 to 623 s each on one H100.", "r²SCAN single point, with a search for lower electronic states, in the DFT code, 23 runs (107 to 161 atoms): 30 to 83 s each on one H100.", "PBEsol stresses of the perfect crystal, for its lattice, in the DFT code (1 atoms): 4 s on 16 vCPUs (AMD EPYC).", "PBEsol single point, with a search for lower electronic states, in the DFT code, 10 runs (107 to 161 atoms): 23 to 42 s each on one H100.", "RPBE stresses of the perfect crystal, for its lattice, in the DFT code (1 atoms): 5 s on 16 vCPUs (AMD EPYC).", "RPBE single point, with a search for lower electronic states, in the DFT code, 10 runs (107 to 161 atoms): 25 to 58 s each on one H100.", "r²SCAN single point, with a search for lower electronic states, in the DFT code (160 atoms): 44 s on one H200.", "PBEsol single point, with a search for lower electronic states, in the DFT code (160 atoms): 29 s on one H200.", "RPBE single point, with a search for lower electronic states, in the DFT code (160 atoms): 29 s on one H200.", "r²SCAN relaxations of forms, paths and saddles in the DFT code, 10 runs (107 to 108 atoms): 333 to 1,155 s each on 16 vCPUs (AMD EPYC, AMD EPYC 9755, Intel Xeon 6975P-C, Intel Xeon Platinum 8259CL)."]}